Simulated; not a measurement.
{"formula": "FrTlS4", "space_group": "P1", "property": "effective masses", "method": {"name": "r²SCAN+rVV10 without spin–orbit coupling or phonons, as the bare bands' conductivity masses, averaged over each edge's carriers at 300 K", "program": "The DFT code and BoltzTraP2 26.3.1", "known_error": "Without spin–orbit coupling, masses in compounds of Tl, Pb, Bi, Po or At can be far off, and in our tests on two lead chalcogenides were about four times the measured ones or more."}, "notes": ["A carrier's mass is the harmonic mean over directions.", "The distance to the next band is the least at one k-point, among the states within 0.1 eV of the edge.", "Spin–orbit coupling on its heavy atoms can change the masses markedly.", "Coordinates of k are in the reciprocal axes of the conventional cell.", "The remaining notes are on the crystal's structure and ground state.", "Nearly all the compounds of Fr from which the hull is built are copies of like elements' compounds, so a missing competing phase is likelier than usual.", "The gap in r²SCAN+rVV10 is typically 20 to 30% too narrow, by our tests.", "With spin–orbit coupling a gap in r²SCAN+rVV10 is usually too narrow, so it needn't be nearer the real one than the gap without."], "caution": "The crystal's structure or ground state is in some doubt; see the notes after the results.", "values": {"electron_mass_mₑ": 0.85, "electron_masses_by_direction_mₑ": {"at 19° from [101]": 0.63, "at 10° from the normal to the ac plane": 0.79, "at 6° from [10−1]": 1.5}, "electron_density_of_states_mass_mₑ": 1.4, "effective_density_of_conduction_states_at_300_K_per_cm3": 4.1e+19, "conduction_bottom_at": "near k = (0.45, 0.12, 0.38)", "distance_to_the_next_conduction_band_eV": 0.56, "hole_mass_mₑ": 1.4, "hole_masses_by_direction_mₑ": {"at 20° from the normal to the ab plane": 1.0, "at 5° from [110]": 1.2, "at 19° from [1−10]": 2.4}, "hole_density_of_states_mass_mₑ": 3.3, "effective_density_of_valence_states_at_300_K_per_cm3": 1.5e+20, "valence_top_at": "near k = (0.33, 0.48, −0.32)", "distance_to_the_next_valence_band_eV": 0.28}, "structure": {"cell": {"a": 5.028, "b": 5.548, "c": 6.681, "alpha": 82.13, "beta": 91.33, "gamma": 84.76}, "sites": [["Fr", "1a", 0, 0, 0], ["Tl", "1a", 0.0517, 0.3984, 0.4224], ["S", "1a", 0.4617, 0.4562, 0.8113], ["S", "1a", 0.4367, 0.7777, 0.6071], ["S", "1a", 0.5237, 0.5105, 0.1078], ["S", "1a", 0.8092, 0.8632, 0.5229]], "relaxed_in": "r²SCAN+rVV10", "starting_structure": "a guess, made by putting other elements into another crystal's structure, with its cell estimated from like compounds, by learned potentials and a fit to DFT's volumes"}, "ground_state": {"method": "r²SCAN+rVV10", "program": "dft", "energy_above_hull_meV_per_atom": 37, "magnetic_order": "none"}, "notes_on_the_results": {"notes": ["The remaining notes are on the crystal's structure and ground state.", "The crystal's relaxation moved far from the starting structure."]}, "run_times": {"this_property": ["r²SCAN+rVV10 single point with band energies, 5 runs (6 atoms, 48 k-points): from 15 s to 27 s (both of those: bands at 320 k-points) on 16 vCPUs, summing to 1.9 min.", "r²SCAN+rVV10 single point with band energies (6 atoms, 48 k-points, bands at 2 k-points): 29 s on 4 vCPUs (Intel Xeon).", "BoltzTraP2, band interpolation and Boltzmann transport (6 atoms, 3 bands, 644 irreducible k-points): 11 s on 4 vCPUs (AMD EPYC).", "Together these used 33 vCPU-minutes."]}}